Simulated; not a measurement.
{"formula": "Cs2SnP2", "space_group": "Ibam", "property": "Mössbauer parameters", "of": {"nucleus": "119Sn"}, "method": {"name": "r²SCAN+rVV10", "program": "dft", "known_error": "In our tests its isomer shifts missed 27 measured ones by 0.12 mm/s on average, and its splittings were typically a quarter off, and too large for tin(II)."}, "notes": ["The parameters are for atoms at rest. Velocities are for the γ ray of 23.87 keV. The splitting has the sign of eQVzz, for the excited level's tabulated quadrupole moment Q of −132 mb (Stone, IAEA, INDC(NDS)-0833, 2021).", "The isomer shift is against CaSnO₃ or SnO₂, from the density at the nucleus by a straight line that is fitted to the measured shifts of 27 sites. How well it ranks similar crystals hasn't been tested.", "Spin–orbit coupling is left out, which can move the gradients at and beside Sn. In our tests it moved some heavy elements' by next to nothing, and Bi's in Bi₂Se₃ by over half.", "The remaining notes are on the crystal's structure and ground state.", "The gap in r²SCAN+rVV10 is typically 20 to 30% too narrow, by our tests."], "values": {"sites": {"Sn": {"isomer_shift_mm_per_s": 1.59, "quadrupole_splitting_mm_per_s": 0.17, "Vzz_1e21_V_per_m2": -2.0, "asymmetry": 0.03, "Vzz_axis": "along c"}}}, "structure": {"cell": {"a": 7.574, "b": 14.368, "c": 6.735}, "sites": [["Cs", "8j", 0.1559, 0.351, 0], ["Sn", "4a", 0, 0, 0.25], ["P", "8j", 0.1734, 0.096, 0]], "relaxed_in": "r²SCAN+rVV10", "starting_structure": "a calculated one, made by putting other elements into a structure from the Materials Project or the Crystallography Open Database and relaxing it with the learned potential PET-OMat"}, "ground_state": {"method": "r²SCAN+rVV10", "program": "dft", "energy_above_hull_meV_per_atom": 9, "magnetic_order": "none"}, "notes_on_the_results": {"notes": ["By Löwdin's projections, Sn's valence shell holds 1.20 s and 2.23 p electrons, of which the p orbital along the axis of Vzz holds 0.71 electrons, and the two across it 0.76 each on average. These counts move charge from anions to cations, so they compare only between sites with like neighbours, and to about 0.03 electron. In our tests an imbalance of under 0.2 electron followed the gradient poorly. In a few test crystals an s electron was worth about +3.6 mm/s of shift, and a p electron −0.4."]}, "run_times": {"this_property": ["r²SCAN+rVV10 single point with electric field gradients (10 atoms, 120 k-points): 29 s on 4 vCPUs (Intel Xeon).", "r²SCAN+rVV10 single point (10 atoms, 120 k-points): 35 s on 4 vCPUs (Intel Xeon).", "Together these used 4.3 vCPU-minutes."]}}